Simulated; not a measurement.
{"formula": "Rb3Ca2US6", "space_group": "C2/m", "property": "effective masses", "method": {"name": "r²SCAN+rVV10 without spin–orbit coupling or phonons, as the bare bands' conductivity masses, averaged over each edge's carriers at 300 K", "program": "The DFT code and BoltzTraP2 26.3.1"}, "notes": ["A carrier's mass is the harmonic mean over directions.", "The distance to the next band is the least at one k-point, among the states within 0.1 eV of the edge.", "A density-of-states mass is that of one band with both spins which would hold as many carriers.", "The moments are held in their order, which a real crystal may have lost at 300 K. Another order, even of nearly the same energy, can halve or double a heavy mass.", "Values are capped at 50 mₑ. A heavier mass is only rough, and the interpolation's noise can make it far too light.", "In reality an actinide's 5f bands are much changed by spin–orbit coupling and by correlation, which are left out, so the figures for any edge that is made of them are only a rough guide.", "Coordinates of k are in the reciprocal axes of the conventional cell.", "The remaining notes are on the crystal's structure and ground state.", "A partly filled 5f shell has several states in r²SCAN, and a calculation can end in one that is up to 0.1 eV per atom above the lowest, with another gap and another ranking of the magnetic orders.", "The ground state's moments on uranium are the spins alone, without the orbital moments that spin–orbit coupling brings. The real moments on uranium, and their order, may be quite different, or they may vanish.", "r²SCAN puts the filled 5f levels of uranium too high and the empty ones too low, so the real gap may be much wider than r²SCAN's.", "With spin–orbit coupling a gap in r²SCAN+rVV10 is usually too narrow, so it needn't be nearer the real one than the gap without.", "r²SCAN+rVV10 can choose the wrong magnetic order, or give one to a crystal that really has none."], "caution": "Some of these results are doubtful; see the notes after them.", "values": {"electron_mass_mₑ": 7.4, "electron_masses_by_direction_mₑ": {"at 16° from a": 5.8, "along b": 7.0, "at 16° from the normal to the ab plane": 11}, "electron_density_of_states_mass_mₑ": 7.8, "effective_density_of_conduction_states_at_300_K_per_cm3": 5.4e+20, "conduction_bottom_at": "zone-boundary point k = (0, 0, 0.5)", "distance_to_the_next_conduction_band_of_its_spin_eV": 0.0, "distance_to_the_conduction_bottom_of_the_other_spin_eV": 0.4, "hole_mass_mₑ": "over 50", "hole_masses_by_direction_mₑ": {"along b": "over 50", "at 4° from a": "over 50", "at 4° from the normal to the ab plane": "over 50"}, "hole_density_of_states_mass_mₑ": 23, "effective_density_of_valence_states_at_300_K_per_cm3": 2.8e+21, "valence_top_at": "Γ", "distance_to_the_next_valence_band_of_its_spin_eV": 0.64, "distance_to_the_valence_top_of_the_other_spin_eV": 0.69}, "structure": {"cell": {"a": 7.089, "b": 12.266, "c": 7.928, "beta": 107.26}, "sites": [["Rb", "2a", 0, 0, 0], ["Rb", "4g", 0, 0.3262, 0], ["Ca", "4h", 0, 0.166, 0.5], ["U", "2d", 0, 0.5, 0.5], ["S", "4i", 0.2551, 0, 0.696], ["S", "8j", 0.22, 0.3443, 0.6931]], "relaxed_in": "r²SCAN+rVV10", "starting_structure": "a calculated one from the Alexandria database"}, "ground_state": {"method": "r²SCAN+rVV10", "program": "dft", "energy_above_hull_meV_per_atom": 0, "magnetic_order": "ferromagnetic", "kind_of_order_is_decided_in_this_method": false}, "notes_on_the_results": {"notes": ["The valence band comes within 0.02 eV of its top at the zone-boundary point k = (0, 0, 0.5) too.", "Holes, whose edge lies at Γ: 4500 mₑ along b, 4600 at 4° from a and 5500 at 4° from the normal to the ab plane, with a harmonic mean of 4800. Their band comes within 0.02 eV of that edge at the zone-boundary point k = (0, 0, 0.5), where the gap counts as direct. Their density-of-states mass, that of one band with both spins which would hold as many carriers as all their valleys do, is 23.0 mₑ. At the edge's own wavevector, the next band of its spin lies 1.02 eV lower. Among the states within 0.1 eV of the edge, that vertical distance falls to about 0.64 eV. The other spin's edge lies about 0.69 eV lower.", "HSE06 puts the valence top at zone-boundary point k = (0, 1, 0.5), so the holes' masses may differ from these.", "The gap of these bands, 1.48 eV, is well under HSE06's, 2.92, so their edges may be other states than the real ones, or have other shapes.", "The remaining notes are on the crystal's structure and ground state.", "The magnetic order is undecided, since the lowest states are too close to rank with confidence. The spins lie 7.1 Å or more apart and hardly couple, so they would be paramagnetic at all but the lowest temperatures."], "on_the_method": {"known_error": "We have no test on magnets or on bands as narrow as its electrons' and holes', whose masses depend strongly on the functional, and whose real carriers often hop as small polarons."}}, "run_times": {"this_property": ["r²SCAN+rVV10 single point with band energies, 6 runs (12 atoms, 180 k-points, spin-polarised): from 16 s (bands at 67 k-points) to 67 s (bands at 292 k-points) on 16 vCPUs, summing to 4.1 min.", "BoltzTraP2, band interpolation and Boltzmann transport (12 atoms, 9 bands, 374 irreducible k-points): 5 s on 4 vCPUs (AMD EPYC).", "Together these used 65 vCPU-minutes."]}}